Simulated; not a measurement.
{"formula": "W2Cr", "space_group": "Cmcm", "property": "plasma frequency and Fermi velocity", "method": {"name": "r²SCAN", "program": "The DFT code and BoltzTraP2 26.3.1", "known_error": "In our tests on 28 metals, its plasma frequencies missed the measured ones by 13% in the median and were mostly too high, most of all in the magnets Fe and FeSn, at 1.7 and 2.6 times the measured."}, "notes": ["BoltzTraP2 interpolated the bands from 965 irreducible k-points. The sums over the Fermi surface are at 300 K, without spin–orbit coupling. The plasma frequency is Drude's, unscreened. All electrons are taken to have one mean free path λ, which isn't calculated. Correlations that make electrons heavier are left out.", "The remaining notes are on the crystal's structure and ground state.", "r²SCAN puts the magnetic metals Cr, Fe and Co too low in energy beside many of their compounds, so one that has been made can seem unstable, most of all where that element is among its competing phases."], "values": {"plasma_frequency_eV": 5.82, "rms_fermi_velocity_1e5_m_per_s": 6.49, "resistivity_times_mean_free_path_1e-16_ohm_m2": 10.2, "lowest_plasma_frequency_eV": 5.59, "highest_plasma_frequency_eV": 5.97, "resistivity_times_mean_free_path_along_best_axis_1e-16_ohm_m2": 9.82, "resistivity_times_mean_free_path_along_worst_axis_1e-16_ohm_m2": 10.5}, "structure": {"cell": {"a": 3.076, "b": 12.966, "c": 4.358}, "sites": [["W", "4c", 0, 0.0788, 0.25], ["W", "4c", 0, 0.7517, 0.25], ["Cr", "4c", 0, 0.4183, 0.25]], "relaxed_in": "r²SCAN", "starting_structure": "a calculated one from the Alexandria database"}, "ground_state": {"method": "r²SCAN", "program": "dft", "energy_above_hull_meV_per_atom": 144, "magnetic_order": "none"}, "notes_on_the_results": {"notes": ["The plasma frequency is 5.97 eV along b, 5.88 along a and 5.59 along c, with a root mean square of 5.82. On their own k-mesh, these sums have 0.45 states per eV and atom at the Fermi level.", "The resistivity times λ is 9.82 × 10⁻¹⁶ Ω m² along a, 10.4 along b and 10.5 along c, with a harmonic mean of 10.2."]}, "run_times": {"this_property": ["r²SCAN single point with band energies, 3 runs (6 atoms, 560 k-points): from 15 s (bands at 168 k-points) to 25 s (bands at 320 k-points) on 4 vCPUs (AMD EPYC), summing to 62 s.", "r²SCAN single point with band energies, 2 runs (6 atoms, 560 k-points): 8 s (bands at 965 k-points) and 9 s (bands at 396 k-points) on 16 vCPUs (AMD EPYC).", "BoltzTraP2, band interpolation and Boltzmann transport, 3 runs (6 atoms, 10 bands): from 15 s (396 irreducible k-points) to 20 s (965 irreducible k-points) on 4 vCPUs (AMD EPYC), summing to 52 s.", "Together these used 12 vCPU-minutes."]}}